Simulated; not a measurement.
{"reaction": "[Ge(OH)₆]²⁻ + C₆H₅NO₂ ⇌ [Ge(C₆H₄NO₂)(OH)₅]²⁻ + H₂O", "what": "Exchange of hydroxide, oxide or water for C₆H₅NO₂, to give Ge(IV) with 1 × picolinate, at a net charge of −2", "ligand": {"name": "picolinate", "as_a_neutral_molecule": "C₆H₅NO₂", "SMILES_without_its_movable_protons,_and_with_its_donors_numbered": "[n:1]1ccccc1C([O-:2])=[O:3]"}, "about": "An equilibrium in water at 25 °C and infinite dilution, of the sort that decides what wet etches, cleans and polishes dissolve and keep in solution. A complex here has one central atom, and is given in its lowest form found, with whatever number of bound waters that has. Ions and ligands are crossed to fill series, so many of these species would really precipitate, polymerise or react further, or form too slowly to be seen, and none of that is considered.", "series": ["Exchange of hydroxide, oxide or water for C₆H₅NO₂, to give M(IV) with 1 × picolinate, at a net charge of −2", "Exchange of hydroxide, oxide or water for L, with a charge of 0, to give Ge(IV) with 1 × L, at a net charge of −2", "Exchange of hydroxide, oxide or water for C₆H₅NO₂, to give Ge(IV) with n × picolinate, at a net charge of −2", "Exchange of hydroxide, oxide or water for C₆H₅NO₂, to give Ge(IV) with 1 × picolinate, at a net charge of q"], "method": {"solvent": "There are two models of the water, both inside a continuum. The fuller one gives each solute 12 explicit outer waters, beyond any that are bound to its centre. The other has no outer waters. The continuum has no hydrogen bonds, and hydrates small or highly charged ions too weakly, so without outer waters a reaction that neutralises charge is often too favourable by many powers of ten.", "structures": "The learned potential OrbMol-v2, with a cheap continuum and corrections from DFT, searched the number of bound waters, the donors, the protons' places, the shape and the conformation. The lowest forms were then relaxed in B3LYP-D4 by PySCF, in C-PCM water with SMD's radii, with def2-SVP on H to F, def2-TZVP on heavier atoms (less the main groups' f functions), and diffuse functions on N, chalcogens and halogens. They were ranked by their free energy in ωB97M-V, the main method, less 8 kJ/mol for each bound water, which is our estimate of its gain from outer waters. The lowest was given outer waters, as were any close second and any likely form with one or two more bound waters, which may last only among outer ones. The lowest of those was then taken, by that method and the potential's vibrations, or by DFT's own where those were in doubt. It's used in every method. The model with no outer waters uses the form from which that cluster was begun, which needn't be its own lowest. Except under its clusters, a species is described below as it is with no outer waters.", "outer_waters": "The learned potential searched about 250 arrangements of the outer waters on that form, and B3LYP-D4 relaxed the whole of the likeliest cluster in which the solute keeps its protons and ligands. Its vibrations are from one-sided differences of DFT's forces, less the potential's estimate of their anharmonic error. A solute X has the chemical potential of X(H₂O)₁₂, less that of (H₂O)₁₂ at a twelfth of the liquid's concentration. One minimum so stands for the liquid's many arrangements. Bound waters may come off as it relaxes, which leaves more than 12 outer ones, and those further ones are subtracted at water's own chemical potential. The solute's conformation isn't searched again among the waters, so it may keep an inner hydrogen bond that they would really open. A free ligand, or an ion with only water's ligands, usually has the mean of two or three independent searches. Any CCSD(T) value with outer waters is ωB97M-V's, plus what CCSD(T) changes in the reaction without them, in which each proton is for this counted as H₃O⁺ less H₂O. There is none if a species has another form among the waters.", "free_energies": "All methods share the terms for nuclear motion: a rigid rotor with B3LYP-D4's unscaled harmonic vibrations, from differences of its forces, with Grimme's free-rotor entropy for modes under about 100 cm⁻¹. Small imaginary wavenumbers, which waters' nearly free turns often give, count as real. The terms include the spin's multiplicity and the symmetry number, which for a complex and its clusters is that of its donors on the nearest ideal polyhedron, halved if it's chiral and its ligand isn't. A linear complex has the whole molecule's, if that is larger. Other forms, conformers and orbital degeneracy aren't counted. Solutes are at 1 mol/L, and water is the pure liquid.", "energies": "Final energies are single points by PySCF, in the def2-TZVPD basis with density fitting, in SMD's continuum of water at 25 °C, with SMD18's radii for Br and I and at least 2 Å for each metal. Elements past Kr have def2's scalar-relativistic core potentials, and there is no other relativity, no spin–orbit coupling and no counterpoise correction. The second continuum is C-PCM, with 1.2 times the van der Waals radii (1.32 Å for H, and at least 2.4 Å for metals) and no surface tensions. The values in a vacuum are on the same structures. There most ions with two or more negative charges don't bind their last electrons, which only the basis holds in. CCSD(T) is a composite estimate of its basis limit in a vacuum, with ωB97M-V's solvation energy added: Hartree–Fock in quadruple zeta, MP2's correlation extrapolated from triple and quadruple zeta (both by PySCF), and Psi4's DLPNO-CCSD(T) less its local MP2 in triple zeta, with its normal cut-offs, but for a tight one on pairs and looser ones on triples. The bases are jun-cc-pV(n+d)Z for H, B to F and Al to Cl, cc-pwCVnZ for the d block, and aug-cc-pwCVnZ less its highest diffuse shell for the heavier p block, with core potentials from Cu on. The d block's outer cores and the heavier p block's d shells are correlated, and other cores are frozen. On 14 small reactions of ours, the local approximation was 0.014 eV (0.6% of their mean size) from canonical CCSD(T) on average, and at most 0.04 eV (3%), and bound every complex a little too weakly.", "water": "With outer waters, a water molecule's chemical potential is the step from (H₂O)₁₂ to (H₂O)₁₃, by the means of about 16 searches of each. Without them, it's that of one molecule in the continuum, at 55.34 mol/L.", "properties": "Charges, spins and Wiberg's bond orders are of ωB97M-V's orbitals in SMD, in intrinsic atomic orbitals that are built on the free atoms' Hartree–Fock orbitals. The frontier levels are that calculation's too, where the lowest empty one is often a diffuse state, and the dipole is about the centre of mass.", "tests": "Of 464 species that were searched again with twice the starts, 13 came out over 14 kJ/mol lower with outer waters, which is 2.5 powers of ten in a constant, and 13 as much higher. The largest fall was 25 kJ/mol. Of 925 searches of outer waters on ions that had several, 1 ended over 25 kJ/mol above their middle one, or the lower of two. Such a stray is left out, but wouldn't be noticed in a complex with a ligand, which nearly always has only one. In 189 reactions with no outer waters, ωB97M-V/def2-QZVPPD was 2.9 kJ/mol from the main method on average (4.2% of their free energies' mean size). In 189 reactions with no outer waters, ωB97M-V by Psi4 was 0.9 kJ/mol from the main method on average (1.3% of their free energies' mean size).", "runs": "The runs below include those on rival forms, whose warnings needn't apply to the forms that are used."}, "results": [{"model": "with 12 outer waters", "equation": "[Ge(OH)₆]²⁻ + C₆H₅NO₂ ⇌ [Ge(C₆H₄NO₂)(OH)₅]²⁻ + H₂O", "known_error": "We found too few measured constants of this sort to check it. As a rough guide, this is the check of our binding constants. Against 553 binding constants that were measured, or follow from measured constants, ωB97M-V's values with 12 outer waters were 2.5 powers of ten off on average (50% of their mean size), with a mean error of +1.8.", "scatter": "Independent searches of one solute's outer waters scatter by about 6 kJ/mol, which here is a standard deviation of about 1.3 in the value.", "log₁₀ K of exchange": {"ωB97M-V": 1.9, "PBE0-D3(BJ)": 0.6, "r²SCAN-D4": -0.6, "CCSD(T)": 3.5}, "agreement": "The 4 methods differ in sign, and span 4.1, or 216% of ωB97M-V's value. They share the structures and the model of the water, whose errors aren't in that spread."}, {"model": "with no outer waters", "equation": "[Ge(OH)₆]²⁻ + C₆H₅NO₂ ⇌ [Ge(C₆H₄NO₂)(OH)₅]²⁻ + H₂O", "known_error": "We found too few measured constants of this sort to check it. As a rough guide, this is the check of our binding constants. Against 553 binding constants that were measured, or follow from measured constants, ωB97M-V's values with no outer waters were 9.3 powers of ten off on average (185% of their mean size), with a mean error of +9.3.", "log₁₀ K of exchange": {"ωB97M-V": 6.4, "PBE0-D3(BJ)": 6.0, "r²SCAN-D4": 5.6, "LC-ωPBE-D3(BJ)": 5.6, "CCSD(T)": 8.0}, "agreement": "The 5 methods agree in sign, and span 2.4, or 38% of ωB97M-V's value. They share the structures and the model of the water, whose errors aren't in that spread.", "in_another_continuum": {"ωB97M-V in C-PCM": 9.7}}], "free_energy's_parts_kJ_per_mol": {"ωB97M-V energy in a vacuum": -206.1, "ωB97M-V SMD solvation": 159.2, "B3LYP-D4 nuclear motion, with spin and symmetry": 10.4, "total with no outer waters": -36.4, "ωB97M-V change to the model with outer waters": 25.7, "total with 12 outer waters": -10.8}, "species": [{"species": "[Ge(OH)₆]²⁻", "spin": "singlet", "coordination_number": 6, "shape": "octahedral", "bonds_to_the_centre": [{"donor": "OH", "B3LYP-D4_lengths_Å": [1.923, 1.923, 1.924, 1.924, 1.924, 1.924], "ωB97M-V_bond_orders": [0.54, 0.54, 0.54, 0.54, 0.54, 0.54]}], "ωB97M-V_charges_e": {"Ge": 1.64, "OH, on average": -0.61}, "most_positive_proton": {"on": "O", "ωB97M-V_charge_e": 0.369, "B3LYP-D4_bond_length_Å": 0.968}, "ωB97M-V_levels_eV": {"highest filled": -9.726, "lowest empty": 0.835}, "ωB97M-V_dipole_D": 0.03, "ωB97M-V_SMD_solvation_energy_kJ_per_mol": -951.3, "CCSD_T1_diagnostic": 0.0153, "B3LYP-D4_zero_point_energy_kJ_per_mol": 206.8, "B3LYP-D4_symmetric_stretch_of_the_bonds_to_the_centre_cm⁻¹": 544, "symmetry_number": 24, "searched": {"relaxations by the learned potential": 264, "constitutions ranked by DFT": 7, "forms that DFT began to relax": 6}, "its_clusters_with_outer_waters": [{"hydrogen_bonds_given_to_the_outer_waters": 4, "hydrogen_bonds_taken_from_them": 10, "ωB97M-V_charge_on_them_e": -0.78, "B3LYP-D4_bonds_to_the_centre_Å": {"OH": [1.905, 1.908, 1.915, 1.922, 1.926, 1.935]}, "ωB97M-V_chemical_potential_less_that_with_no_outer_waters_kJ_per_mol": -42.0}, {"hydrogen_bonds_given_to_the_outer_waters": 4, "hydrogen_bonds_taken_from_them": 10, "ωB97M-V_charge_on_them_e": -0.8, "B3LYP-D4_bonds_to_the_centre_Å": {"OH": [1.906, 1.907, 1.912, 1.922, 1.925, 1.933]}, "ωB97M-V_chemical_potential_less_that_with_no_outer_waters_kJ_per_mol": -44.6}, {"hydrogen_bonds_given_to_the_outer_waters": 2, "hydrogen_bonds_taken_from_them": 10, "ωB97M-V_charge_on_them_e": -0.8, "B3LYP-D4_bonds_to_the_centre_Å": {"OH": [1.903, 1.911, 1.911, 1.919, 1.929, 1.93]}, "ωB97M-V_chemical_potential_less_that_with_no_outer_waters_kJ_per_mol": -47.6}]}, {"species": "C₆H₅NO₂", "spin": "singlet", "the_ligands'_movable_protons_are_on": {"ring N": 1}, "most_positive_proton": {"on": "N", "ωB97M-V_charge_e": 0.381, "B3LYP-D4_bond_length_Å": 1.028}, "ωB97M-V_most_negative_donor's_charge_e": -0.73, "ωB97M-V_levels_eV": {"highest filled": -10.221, "lowest empty": -0.222}, "ωB97M-V_dipole_D": 16.2, "ωB97M-V_SMD_solvation_energy_kJ_per_mol": -129.1, "CCSD_T1_diagnostic": 0.0158, "B3LYP-D4_zero_point_energy_kJ_per_mol": 273.9, "symmetry_number": 1, "searched": {"relaxations by the learned potential": 352, "constitutions ranked by DFT": 4, "forms that DFT began to relax": 4}, "its_clusters_with_outer_waters": [{"hydrogen_bonds_given_to_the_outer_waters": 1, "hydrogen_bonds_taken_from_them": 3, "ωB97M-V_charge_on_them_e": -0.12, "ωB97M-V_chemical_potential_less_that_with_no_outer_waters_kJ_per_mol": 2.3}, {"hydrogen_bonds_given_to_the_outer_waters": 1, "hydrogen_bonds_taken_from_them": 4, "ωB97M-V_charge_on_them_e": -0.17, "ωB97M-V_chemical_potential_less_that_with_no_outer_waters_kJ_per_mol": 5.0}, {"hydrogen_bonds_given_to_the_outer_waters": 1, "hydrogen_bonds_taken_from_them": 3, "ωB97M-V_charge_on_them_e": -0.11, "ωB97M-V_chemical_potential_less_that_with_no_outer_waters_kJ_per_mol": -0.5}]}, {"species": "[Ge(C₆H₄NO₂)(OH)₅]²⁻", "spin": "singlet", "coordination_number": 6, "shape": "octahedral", "opposite_each_other": ["OH and OH", "OH and OH", "OH and carboxyl O of C₆H₄NO₂"], "bonds_to_the_centre": [{"donor": "carboxyl O of C₆H₄NO₂", "B3LYP-D4_lengths_Å": [2.295], "ωB97M-V_bond_orders": [0.24]}, {"donor": "OH", "B3LYP-D4_lengths_Å": [1.869, 1.873, 1.879, 1.887, 1.896], "ωB97M-V_bond_orders": [0.62, 0.6, 0.6, 0.59, 0.58]}], "ωB97M-V_charges_e": {"Ge": 1.65, "C₆H₄NO₂": -0.75, "OH, on average": -0.58}, "most_positive_proton": {"on": "O", "ωB97M-V_charge_e": 0.38, "B3LYP-D4_bond_length_Å": 0.968}, "ωB97M-V_levels_eV": {"highest filled": -9.551, "lowest empty": 0.762}, "ωB97M-V_dipole_D": 19.03, "ωB97M-V_SMD_solvation_energy_kJ_per_mol": -890.3, "CCSD_T1_diagnostic": 0.0148, "B3LYP-D4_zero_point_energy_kJ_per_mol": 418.1, "symmetry_number": 4, "searched": {"relaxations by the learned potential": 220, "constitutions ranked by DFT": 8, "forms that DFT began to relax": 9}, "B3LYP-D4_harmonic_wavenumbers_cm⁻¹": "18 27 42 45 99 143 154 172 180 193 208 224 257 267 280 284 288 295 310 317 407 424 438 453 516 538 545 561 579 628 631 711 719 764 845 852 861 863 882 899 931 1000 1016 1042 1063 1099 1106 1144 1192 1300 1331 1419 1454 1501 1589 1633 1639 3166 3195 3211 3230 3487 3806 3808 3809 3812", "B3LYP-D4_atoms_Å": "Ge 0.000 0.000 0.000; N -3.307 -0.343 -4.633; C -4.005 0.242 -5.610; C -4.192 1.626 -5.696; C -3.618 2.433 -4.713; C -2.886 1.827 -3.691; C -2.754 0.432 -3.686; C -1.963 -0.263 -2.584; O -1.872 -1.514 -2.596; O -1.443 0.500 -1.713; H -4.441 -0.420 -6.366; H -4.773 2.052 -6.517; H -3.738 3.518 -4.740; H -2.420 2.419 -2.904; O 0.391 1.841 -0.137; O -0.614 -1.758 -0.157; O 1.189 -0.395 1.392; O -1.453 0.474 1.122; O 1.273 -0.309 -1.347; H -0.253 2.330 0.395; H -1.066 -1.840 -1.024; H 0.740 -0.232 2.234; H -1.974 -0.329 1.269; H 1.659 0.541 -1.604", "its_clusters_with_outer_waters": [{"hydrogen_bonds_given_to_the_outer_waters": 4, "hydrogen_bonds_taken_from_them": 10, "ωB97M-V_charge_on_them_e": -0.74, "B3LYP-D4_bonds_to_the_centre_Å": {"carboxyl O of C₆H₄NO₂": [2.053], "OH": [1.886, 1.892, 1.893, 1.901, 1.906]}, "ωB97M-V_chemical_potential_less_that_with_no_outer_waters_kJ_per_mol": -25.8}], "the_first_cluster's_B3LYP-D4_atoms_Å": "Ge 0.000 0.000 0.000; N -3.415 -0.531 -4.233; C -4.060 0.014 -5.267; C -3.980 1.375 -5.586; C -3.190 2.199 -4.785; C -2.513 1.635 -3.702; C -2.655 0.263 -3.464; C -1.937 -0.393 -2.304; O -2.011 -1.630 -2.140; O -1.286 0.405 -1.549; H -4.672 -0.660 -5.875; H -4.528 1.770 -6.444; H -3.099 3.267 -4.999; H -1.889 2.242 -3.048; O 0.670 1.718 -0.460; O -0.821 -1.677 0.309; O 1.250 -0.242 1.400; O -1.275 0.859 1.126; O 1.147 -0.813 -1.257; H 1.327 2.008 0.197; H -1.274 -1.925 -0.525; H 0.825 -0.580 2.213; H -1.738 0.193 1.665; H 1.404 -0.184 -1.952; O -2.405 -1.536 2.492; H -1.923 -1.709 1.642; H -1.683 -1.591 3.148; O -3.220 2.403 0.106; H -2.520 1.801 0.487; H -3.624 2.832 0.874; O 0.636 -3.536 1.634; H 0.092 -2.917 1.078; H 1.557 -3.262 1.437; O 0.181 -1.722 3.653; H 0.393 -2.490 3.066; H 0.655 -1.882 4.482; O -0.280 2.778 2.791; H -0.650 2.081 2.193; H 0.682 2.708 2.649; O 2.376 2.100 1.937; H 2.070 1.157 1.823; H 3.332 2.061 2.088; O -1.001 3.832 -0.946; H -0.379 3.082 -0.774; H -1.858 3.476 -0.629; O 1.617 1.669 -2.966; H 1.307 1.792 -2.028; H 2.556 1.904 -2.952; O -2.567 -3.501 -4.033; H -3.044 -3.057 -4.751; H -2.457 -2.777 -3.366; O 1.185 -3.352 -1.995; H 1.173 -2.391 -1.711; H 2.093 -3.649 -1.844; O 3.075 -2.198 1.061; H 2.456 -1.422 1.157; H 3.659 -2.149 1.833; O 0.192 -3.741 -4.565; H 0.569 -3.595 -3.666; H -0.779 -3.681 -4.433"}], "run_times": ["a search by a learned potential (OrbMol-v2, with a cheap continuum), with single points by B3LYP-D4 in C-PCM water in PySCF, 3 runs (3 to 14 atoms): 18 to 163 s each on 8 vCPUs (AMD EPYC).", "relaxation of the likeliest forms by B3LYP-D4 in C-PCM water, in PySCF, 2 runs (13 to 24 atoms): 127 to 864 s each on 8 vCPUs (AMD EPYC, Intel Xeon).", "a search by a learned potential (OrbMol-v2, with a cheap continuum), with single points and forces by B3LYP-D4 in C-PCM water in PySCF, 2 runs (13 to 14 atoms): 103 to 185 s each on 8 vCPUs (AMD EPYC, Intel Xeon).", "relaxation of the likeliest forms by B3LYP-D4 in C-PCM water, in PySCF, 3 runs (3 to 14 atoms): 17 to 112 s each on 4 vCPUs (AMD EPYC).", "vibrations by B3LYP-D4 in C-PCM water, in PySCF, 2 runs (3 to 14 atoms): 5 to 304 s each on 4 vCPUs (AMD EPYC, Intel Xeon).", "def2-TZVPD single points in PySCF, in four functionals in SMD water, and in ωB97M-V also in C-PCM and a vacuum, 6 runs (3 to 14 atoms): 11 to 313 s each on 4 vCPUs (AMD EPYC, Intel Xeon).", "vibrations by B3LYP-D4 in C-PCM water, in PySCF, 2 runs (13 to 24 atoms): 119 to 967 s each on 16 vCPUs (AMD EPYC, Intel Xeon).", "a search of outer waters by a learned potential (OrbMol-v2, with a cheap continuum), 7 runs (49 to 60 atoms): 617 to 1,399 s each on 32 vCPUs (AMD EPYC, Intel Xeon).", "relaxation with outer waters by B3LYP-D4 in C-PCM water, in PySCF, 6 runs (49 to 50 atoms): 646 to 939 s each on 16 vCPUs (AMD EPYC, Intel Xeon).", "vibrations with outer waters by B3LYP-D4 in C-PCM water, in PySCF, 15 runs (49 to 60 atoms): 1,155 to 3,014 s each on 32 vCPUs (AMD EPYC, Intel Xeon).", "def2-TZVPD single points in PySCF, in three functionals in SMD water, 6 runs (49 to 50 atoms): 861 to 946 s each on 16 vCPUs (AMD EPYC, Intel Xeon).", "a search by a learned potential (OrbMol-v2, with a cheap continuum), with single points and forces by B3LYP-D4 in C-PCM water in PySCF (24 atoms): 476 s on 16 vCPUs (AMD EPYC).", "def2-TZVPD single points in PySCF, in four functionals in SMD water, and in ωB97M-V also in C-PCM and a vacuum, 2 runs (24 atoms): 761 to 928 s each on 8 vCPUs (AMD EPYC, Intel Xeon).", "relaxation with outer waters by B3LYP-D4 in C-PCM water, in PySCF (60 atoms): 928 s on 32 vCPUs (AMD EPYC).", "def2-TZVPD single points in PySCF, in three functionals in SMD water (60 atoms): 1,129 s on 32 vCPUs (Intel Xeon)."]}